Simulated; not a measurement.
{"material": "amorphous Ta₀.₉Si₀.₁O₂.₄₅ on 4H-SiC", "family": "amorphous insulators on GaN and silicon carbide", "design": {"channel": "4H-SiC", "host": "Ta", "guest": "Si", "share": 0.1, "nitrogen": 0}, "what": "one cell of amorphous Ta₀.₉Si₀.₁O₂.₄₅", "formula": "Ta26O71Si3", "method": "Quenched from the melt with the learned potential PET-MAD, which also gave the vibrations, and relaxed with its cell in r²SCAN (our DFT code). The gap with vibrations is from one snapshot, so its difference from the gap at rest is noisy. A gap is at Γ. It passes over one filled level for every 20 anions, and up to as many empty ones that are spread over fewer than ten atoms. The optical permittivity is from r²SCAN in VASP.", "check_against_measurements": {"summary": "Barriers for holes were compared with 18 photoemission values from three groups, mostly of simple oxides on GaN. A change of insulator within one group's values was 0.63 eV off, against 1.03 eV for predicting no change, but among the metal oxides alone it was hardly better than predicting no change. Barriers for electrons failed the same check (1.6 eV off, no better than no change), and oxynitrides, the interface's own dipole and the other properties are unchecked.", "properties": {"barrier for holes": {"bar": "missed, with an error in a change of 0.63 eV, where 0.5 was allowed and predicting no change gives 1.03", "least_change_taken_as_resolved": "0.65 eV"}}, "failed": {"barrier for electrons": "an error in a change of 1.63 eV, against a bar of 0.50 and 1.60 for predicting no change"}}, "known_limit": "Against 12 measured cases on GaN and SiC, ten of this method's conduction edges were within about 0.8 eV, as often high as low. MgO's was about 3 eV too low, and that of an oxide of Al and Ti 1.5 eV too high. So a change in the barrier for electrons between insulators was no better than predicting none.", "caveats": ["By our own rule, a cell is partly crystallised if its cations' strongest Bragg peak is over half a perfect crystal's. Glassy ones have 0.15 to 0.4 of it, and some lie between.", "The hybrid's gaps of these glasses can miss those of real films by about 2 eV either way. Silica's is 9.9 eV against a measured 8.9 (Afanas'ev and Stesmans, 2000), and MgO's barriers on GaN are 2.3 eV for holes and 0.1 for electrons, against a measured 1.2 and 2.8 (Supardan and colleagues, 2019)."], "quench_ps": 13.8, "partly_crystallised": false, "density_g_cm3": 6.714, "optical_permittivity_zz": 3.732, "gap_ev": {"r2scan": 3.941, "hse06": 5.012, "dielectric_dependent_pbe0": 5.946, "dielectric_dependent_pbe0_with_vibrations": 5.74}, "cations": {"Si": {"anions_around": 4.333, "median_bond_angstrom": 1.638}, "Ta": {"anions_around": 5.769, "median_bond_angstrom": 1.954}}, "largest_force_left_ev_angstrom": 0.021, "structure_from_learned_potential": {"lattice_angstrom": [[11.56, 0.0, 0.0], [0.0, 11.56, 0.0], [0.0, 0.0, 11.56]], "sites_fractional": [["Si", 0.1884, 0.6499, 0.3588], ["Ta", 0.2751, 0.9122, 0.6461], ["Si", 0.785, 0.3431, 0.0567], ["Ta", 0.6843, 0.6168, 0.6106], ["Ta", 0.1795, 0.5475, 0.9405], ["O", 0.28, 0.6069, 0.4608], ["O", 0.2435, 0.4115, 0.8685], ["Ta", 0.5966, 0.1232, 0.1], ["O", 0.0847, 0.4576, 0.0601], ["O", 0.2104, 0.0572, 0.6247], ["O", 0.0523, 0.219, 0.9202], ["O", 0.3013, 0.855, 0.4853], ["O", 0.3421, 0.5758, 0.9913], ["Ta", 0.36, 0.2989, 0.8142], ["O", 0.1287, 0.5492, 0.2823], ["O", 0.7927, 0.737, 0.0017], ["O", 0.5737, 0.592, 0.0073], ["O", 0.008, 0.1581, 0.709], ["O", 0.4121, 0.7717, 0.6415], ["O", 0.76, 0.1638, 0.7507], ["O", 0.0518, 0.3653, 0.6066], ["O", 0.8843, 0.3372, 0.4309], ["Ta", 0.8279, 0.9997, 0.293], ["O", 0.6462, 0.7739, 0.6535], ["Ta", 0.0373, 0.7067, 0.7503], ["O", 0.8846, 0.3575, 0.7866], ["Ta", 0.1826, 0.8508, 0.0263], ["Ta", 0.5433, 0.8704, 0.7371], ["O", 0.9966, 0.578, 0.8913], ["O", 0.1798, 0.016, 0.3498], ["O", 0.3861, 0.9456, 0.7573], ["O", 0.0891, 0.7325, 0.4117], ["O", 0.9626, 0.8012, 0.8509], ["O", 0.5009, 0.2373, 0.745], ["O", 0.4333, 0.952, 0.303], ["Ta", 0.1154, 0.1668, 0.2973], ["Ta", 0.1334, 0.217, 0.6191], ["O", 0.8879, 0.0227, 0.9007], ["O", 0.8893, 0.5819, 0.1861], ["O", 0.3035, 0.1633, 0.8684], ["Ta", 0.0143, 0.4643, 0.2008], ["O", 0.583, 0.1376, 0.9415], ["O", 0.2724, 0.2368, 0.2828], ["O", 0.7963, 0.4703, 0.9887], ["O", 0.6457, 0.3186, 0.3567], ["Ta", 0.1762, 0.1472, 0.9862], ["Ta", 0.6093, 0.1146, 0.7732], ["Ta", 0.7434, 0.6214, 0.1193], ["O", 0.9475, 0.571, 0.6849], ["O", 0.5301, 0.585, 0.5593], ["Ta", 0.9295, 0.7359, 0.4609], ["O", 0.7309, 0.5866, 0.7707], ["O", 0.1116, 0.199, 0.463], ["Ta", 0.8632, 0.5065, 0.8302], ["O", 0.2721, 0.2907, 0.6712], ["O", 0.1283, 0.1159, 0.1368], ["O", 0.2516, 0.9132, 0.1531], ["O", 0.5017, 0.7519, 0.3829], ["O", 0.4634, 0.1821, 0.1677], ["Ta", 0.4162, 0.6914, 0.5021], ["Ta", 0.7784, 0.2584, 0.3264], ["O", 0.6833, 0.7329, 0.215], ["O", 0.4144, 0.4005, 0.1718], ["O", 0.4703, 0.7672, 0.1322], ["O", 0.9561, 0.5633, 0.4448], ["O", 0.1571, 0.8231, 0.7037], ["Ta", 0.9037, 0.1753, 0.8394], ["O", 0.1787, 0.6292, 0.7976], ["Ta", 0.5634, 0.8506, 0.2512], ["O", 0.1524, 0.6874, 0.0323], ["O", 0.8323, 0.2417, 0.9764], ["O", 0.0555, 0.323, 0.2647], ["O", 0.3188, 0.8091, 0.9438], ["O", 0.7331, 0.143, 0.1938], ["O", 0.7631, 0.4695, 0.5842], ["O", 0.6454, 0.3143, 0.0696], ["O", 0.5774, 0.9671, 0.1238], ["O", 0.469, 0.3786, 0.9264], ["O", 0.2673, 0.7368, 0.284], ["Ta", 0.4411, 0.7082, 0.9865], ["Ta", 0.9213, 0.444, 0.5458], ["Si", 0.3525, 0.2712, 0.1759], ["O", 0.6521, 0.4994, 0.1759], ["O", 0.9626, 0.778, 0.6082], ["O", 0.6346, 0.956, 0.8409], ["O", 0.8523, 0.3537, 0.1804], ["O", 0.8201, 0.9444, 0.1314], ["O", 0.5238, 0.757, 0.8573], ["O", 0.1645, 0.99, 0.9361], ["Ta", 0.2846, 0.9007, 0.3186], ["Ta", 0.5303, 0.4407, 0.0635], ["O", 0.8976, 0.8692, 0.3706], ["Ta", 0.8796, 0.8793, 0.9929], ["O", 0.6769, 0.9316, 0.3286], ["O", 0.2792, 0.261, 0.0584], ["O", 0.7719, 0.6836, 0.4902], ["O", 0.0169, 0.8631, 0.0673], ["O", 0.5667, 0.0185, 0.6486], ["O", 0.7798, 0.114, 0.4057], ["O", 0.9614, 0.0993, 0.283]]}, "structure_after_r2scan": {"lattice_angstrom": [[11.172, -0.051, -0.346], [-0.051, 11.331, -0.124], [-0.346, -0.124, 11.588]], "sites_fractional": [["Si", 0.1628, 0.6304, 0.4097], ["Ta", 0.2866, 0.9154, 0.6623], ["Si", 0.7846, 0.3428, 0.0366], ["Ta", 0.6853, 0.6002, 0.5958], ["Ta", 0.1737, 0.5553, 0.9217], ["O", 0.2523, 0.5992, 0.5249], ["O", 0.2311, 0.411, 0.8714], ["Ta", 0.6057, 0.0533, 0.1076], ["O", 0.0981, 0.4908, 0.0648], ["O", 0.2238, 0.0642, 0.6242], ["O", 0.0544, 0.2326, 0.9349], ["O", 0.307, 0.8565, 0.5035], ["O", 0.3239, 0.6178, 0.9852], ["Ta", 0.3638, 0.3111, 0.8152], ["O", 0.1292, 0.5315, 0.3074], ["O", 0.7755, 0.7372, 0.0085], ["O", 0.5763, 0.6052, 0.0362], ["O", 0.0219, 0.1657, 0.7027], ["O", 0.4178, 0.7642, 0.6577], ["O", 0.7559, 0.1652, 0.7425], ["O", 0.0398, 0.366, 0.5911], ["O", 0.9034, 0.4041, 0.3791], ["Ta", 0.8271, 0.0256, 0.2755], ["O", 0.6603, 0.7574, 0.658], ["Ta", 0.0326, 0.722, 0.7589], ["O", 0.8925, 0.3603, 0.7825], ["Ta", 0.1501, 0.8796, 0.0262], ["Ta", 0.5595, 0.8475, 0.7515], ["O", 0.99, 0.5843, 0.8878], ["O", 0.1685, 0.0022, 0.359], ["O", 0.4046, 0.946, 0.7792], ["O", 0.0961, 0.7643, 0.3921], ["O", 0.9092, 0.7986, 0.8326], ["O", 0.5078, 0.2354, 0.7613], ["O", 0.3988, 0.9213, 0.2893], ["Ta", 0.1368, 0.1525, 0.2846], ["Ta", 0.14, 0.2164, 0.6048], ["O", 0.9004, 0.0295, 0.8792], ["O", 0.903, 0.5878, 0.1898], ["O", 0.3076, 0.174, 0.87], ["Ta", 0.0221, 0.4576, 0.1969], ["O", 0.5908, 0.0989, 0.9537], ["O", 0.302, 0.21, 0.2915], ["O", 0.7963, 0.4741, 0.9778], ["O", 0.6442, 0.3287, 0.3657], ["Ta", 0.187, 0.1523, 0.9856], ["Ta", 0.6132, 0.1077, 0.7871], ["Ta", 0.7457, 0.6308, 0.1324], ["O", 0.9217, 0.5901, 0.6805], ["O", 0.5243, 0.5741, 0.5459], ["Ta", 0.9326, 0.7622, 0.4594], ["O", 0.6993, 0.5528, 0.753], ["O", 0.1138, 0.2029, 0.4448], ["Ta", 0.8517, 0.5064, 0.8233], ["O", 0.2749, 0.3054, 0.6649], ["O", 0.1703, 0.067, 0.1271], ["O", 0.1799, 0.8237, 0.1807], ["O", 0.5206, 0.7653, 0.4191], ["O", 0.4795, 0.1472, 0.1618], ["Ta", 0.3986, 0.6901, 0.5087], ["Ta", 0.7778, 0.2895, 0.3113], ["O", 0.6955, 0.7381, 0.2399], ["O", 0.4423, 0.3815, 0.1914], ["O", 0.4557, 0.7147, 0.1837], ["O", 0.0232, 0.6013, 0.477], ["O", 0.1628, 0.8327, 0.7195], ["Ta", 0.9141, 0.1806, 0.8291], ["O", 0.16, 0.6043, 0.7655], ["Ta", 0.547, 0.8306, 0.2736], ["O", 0.1259, 0.7465, 0.9282], ["O", 0.8271, 0.2374, 0.9591], ["O", 0.0796, 0.3011, 0.2251], ["O", 0.3241, 0.8572, 0.01], ["O", 0.7278, 0.1631, 0.1921], ["O", 0.7683, 0.4514, 0.5641], ["O", 0.6419, 0.3216, 0.0454], ["O", 0.5426, 0.8949, 0.0955], ["O", 0.4575, 0.4039, 0.9298], ["O", 0.2933, 0.6917, 0.3544], ["Ta", 0.4401, 0.7438, 0.0205], ["Ta", 0.9312, 0.4706, 0.5324], ["Si", 0.3814, 0.2489, 0.187], ["O", 0.6737, 0.49, 0.1891], ["O", 0.9679, 0.8056, 0.6068], ["O", 0.6844, 0.9297, 0.8502], ["O", 0.8622, 0.3544, 0.1599], ["O", 0.7745, 0.9756, 0.0982], ["O", 0.5209, 0.7603, 0.8803], ["O", 0.1595, 0.0007, 0.9139], ["Ta", 0.2495, 0.8655, 0.3271], ["Ta", 0.5377, 0.4457, 0.078], ["O", 0.8761, 0.892, 0.3707], ["Ta", 0.835, 0.8868, 0.9577], ["O", 0.6479, 0.9732, 0.2811], ["O", 0.2887, 0.2599, 0.0751], ["O", 0.7949, 0.6643, 0.4807], ["O", 0.981, 0.8876, 0.047], ["O", 0.575, 0.9997, 0.6671], ["O", 0.8209, 0.1469, 0.392], ["O", 0.9755, 0.0811, 0.2394]]}, "run_times": ["r²SCAN and HSE06 on the channel's crystal in our DFT code (8 atoms): 8 s on 16 vCPUs (Intel Xeon).", "melt, quench and vibrations of the glass with PET-MAD, 6 runs (100 atoms): 1,555 to 1,980 s each on 4 vCPUs (AMD EPYC).", "r²SCAN relaxation of the glass in our DFT code, 6 runs (100 atoms): 198 to 371 s each on 16 vCPUs (AMD EPYC, Intel Xeon).", "levels of the glass in our DFT code, once with HSE06 and twice with dielectric-dependent PBE0, 6 runs (100 atoms): 230 to 503 s each on 16 vCPUs (AMD EPYC, Intel Xeon).", "melt and quench of the insulator on the channel with PET-MAD, 10 runs (273 atoms): 655 to 1,589 s each on 16 vCPUs (AMD EPYC, Intel Xeon).", "r²SCAN relaxation of the stack in our DFT code, 10 runs (369 atoms): 170 to 363 s each on 16 vCPUs (AMD EPYC, Intel Xeon)."]}